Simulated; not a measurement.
{"formula": "AgCNH2S2", "space_group": "I-42d", "property": "Raman spectrum", "method": {"name": "harmonic modes at Γ, from force constants, Born charges and Raman tensors by perturbation theory in r²SCAN, with Placzek's formula for a powder's areas at 532 nm and 300 K, off resonance", "program": "The DFT code, with our own scripts for the modes, their symmetries and their areas", "known_error": "In our tests on 40 insulators, half of 110 measured Raman lines were met within 1.4%, and nine in ten within 7%; the line of largest area was the one that is measured strongest in 8 of 10 crystals (whose spectra we took from memory), and no efficiency was set against a measured one."}, "notes": ["Strongest means of largest area. Widths aren't calculated, and a narrow line may stand taller.", "Only a few kinds of bond are examined in naming a mode's motion, so it may also stretch others.", "Stability away from Γ wasn't calculated.", "The remaining notes are on the crystal's structure and ground state.", "r²SCAN puts Cu's and Ag's filled d levels too high, so such a compound's gap is typically 0.6 to 1.1 eV too narrow, and can close."], "caution": "Some of these results are doubtful; see the notes after them.", "values": {"lines_allowed_by_symmetry": 49, "strongest_line_cm-1": 612, "strongest_line_percent_of_area": 17, "strongest_line_efficiency_1e-9_per_cm_per_sr": 560, "total_efficiency_1e-9_per_cm_per_sr": 3300, "lines": [{"frequency_cm-1": 35, "symmetry": "E", "area_percent_of_strongest": null, "kinetic_energy_and_motion": "Ag 96%"}, {"frequency_cm-1": 48, "symmetry": "E", "area_percent_of_strongest": null, "kinetic_energy_and_motion": "Ag 84%"}, {"frequency_cm-1": 57, "symmetry": "E", "area_percent_of_strongest": 31, "kinetic_energy_and_motion": "Ag 53%, N 28%"}, {"frequency_cm-1": 58, "symmetry": "A1", "area_percent_of_strongest": 12, "kinetic_energy_and_motion": "Ag 92%"}, {"frequency_cm-1": 71, "symmetry": "B1", "area_percent_of_strongest": 7, "kinetic_energy_and_motion": "Ag 95%"}, {"frequency_cm-1": 76, "symmetry": "B2", "area_percent_of_strongest": 61, "kinetic_energy_and_motion": "N 70%; turns CH₂NS₂ groups"}, {"frequency_cm-1": 83, "symmetry": "E", "area_percent_of_strongest": "<1", "kinetic_energy_and_motion": "Ag 58%, N 28%"}, {"frequency_cm-1": 94, "symmetry": "B2", "area_percent_of_strongest": 22, "kinetic_energy_and_motion": "S 57%, Ag 33%"}, {"frequency_cm-1": 101, "symmetry": "E", "area_percent_of_strongest": 42, "kinetic_energy_and_motion": "S 44%, Ag 30%, N 19%"}, {"frequency_cm-1": 115, "symmetry": "A1", "area_percent_of_strongest": 34, "kinetic_energy_and_motion": "S 94%; turns CH₂NS₂ groups"}, {"frequency_cm-1": 125, "symmetry": "E", "area_percent_of_strongest": 28, "kinetic_energy_and_motion": "S 77%"}, {"frequency_cm-1": 139, "symmetry": "E", "area_percent_of_strongest": 23, "kinetic_energy_and_motion": "S 74%; shifts CH₂NS₂ groups"}, {"frequency_cm-1": 142, "symmetry": "B1", "area_percent_of_strongest": 10, "kinetic_energy_and_motion": "S 86%; turns CH₂NS₂ groups"}, {"frequency_cm-1": 154, "symmetry": "B2", "area_percent_of_strongest": 5, "kinetic_energy_and_motion": "S 82%; shifts CH₂NS₂ groups"}, {"frequency_cm-1": 157, "symmetry": "B1", "area_percent_of_strongest": 2, "kinetic_energy_and_motion": "S 67%; shifts CH₂NS₂ groups"}, {"frequency_cm-1": 171, "symmetry": "E", "area_percent_of_strongest": "<1", "kinetic_energy_and_motion": "S 76%; stretches Ag–S"}, {"frequency_cm-1": 172, "symmetry": "A1", "area_percent_of_strongest": 10, "kinetic_energy_and_motion": "S 60%, N 18%, C 16%; shifts CH₂NS₂ groups"}, {"frequency_cm-1": 188, "symmetry": "B2", "area_percent_of_strongest": 3, "kinetic_energy_and_motion": "S 70%, N 23%; turns CH₂NS₂ groups"}, {"frequency_cm-1": 206, "symmetry": "E", "area_percent_of_strongest": 10, "kinetic_energy_and_motion": "S 71%, N 19%; turns CH₂NS₂ groups"}, {"frequency_cm-1": 349, "symmetry": "A1", "area_percent_of_strongest": 5, "kinetic_energy_and_motion": "S 84%; bends CH₂NS₂ groups"}, {"frequency_cm-1": 350, "symmetry": "B1", "area_percent_of_strongest": "<1", "kinetic_energy_and_motion": "S 88%; bends CH₂NS₂ groups"}, {"frequency_cm-1": 354, "symmetry": "E", "area_percent_of_strongest": 5, "kinetic_energy_and_motion": "S 84%; bends CH₂NS₂ groups"}, {"frequency_cm-1": 441, "symmetry": "E", "area_percent_of_strongest": 6, "kinetic_energy_and_motion": "N 40%, S 36%, H 22%; bends CH₂NS₂ groups"}, {"frequency_cm-1": 446, "symmetry": "B2", "area_percent_of_strongest": 26, "kinetic_energy_and_motion": "N 42%, S 33%, H 23%; bends CH₂NS₂ groups"}, {"frequency_cm-1": 557, "symmetry": "E", "area_percent_of_strongest": "<1", "kinetic_energy_and_motion": "C 82%; bends CH₂NS₂ groups"}, {"frequency_cm-1": 558, "symmetry": "B2", "area_percent_of_strongest": "<1", "kinetic_energy_and_motion": "C 80%; bends CH₂NS₂ groups"}, {"frequency_cm-1": 607, "symmetry": "E", "area_percent_of_strongest": 3, "kinetic_energy_and_motion": "H 58%, N 19%, S 16%; bends CH₂NS₂ groups"}, {"frequency_cm-1": 607, "symmetry": "B2", "area_percent_of_strongest": 3, "kinetic_energy_and_motion": "H 77%, N 18%; bends CH₂NS₂ groups"}, {"frequency_cm-1": 609, "symmetry": "B1", "area_percent_of_strongest": "<1", "kinetic_energy_and_motion": "S 52%, N 27%, C 16%; stretches C–S symmetrically"}, {"frequency_cm-1": 612, "symmetry": "A1", "area_percent_of_strongest": 100, "kinetic_energy_and_motion": "S 53%, N 26%, C 16%; stretches C–S symmetrically"}, {"frequency_cm-1": 621, "symmetry": "E", "area_percent_of_strongest": 3, "kinetic_energy_and_motion": "S 35%, H 28%, N 25%; stretches C–S symmetrically"}, {"frequency_cm-1": 651, "symmetry": "E", "area_percent_of_strongest": 22, "kinetic_energy_and_motion": "H 99%; bends CH₂NS₂ groups"}, {"frequency_cm-1": 673, "symmetry": "A1", "area_percent_of_strongest": 1, "kinetic_energy_and_motion": "H 98%; bends CH₂NS₂ groups"}, {"frequency_cm-1": 689, "symmetry": "B1", "area_percent_of_strongest": 2, "kinetic_energy_and_motion": "H 98%; bends CH₂NS₂ groups"}, {"frequency_cm-1": 840, "symmetry": "E", "area_percent_of_strongest": 1, "kinetic_energy_and_motion": "C 56%, H 26%, S 15%; stretches C–S antisymmetrically"}, {"frequency_cm-1": 849, "symmetry": "B2", "area_percent_of_strongest": 3, "kinetic_energy_and_motion": "C 57%, H 24%, S 16%; stretches C–S antisymmetrically"}, {"frequency_cm-1": 1221, "symmetry": "B2", "area_percent_of_strongest": "<1", "kinetic_energy_and_motion": "H 57%, C 28%; bends CH₂NS₂ groups"}, {"frequency_cm-1": 1221, "symmetry": "E", "area_percent_of_strongest": 1, "kinetic_energy_and_motion": "H 55%, C 29%, N 15%; bends CH₂NS₂ groups"}, {"frequency_cm-1": 1396, "symmetry": "B1", "area_percent_of_strongest": "<1", "kinetic_energy_and_motion": "C 58%, N 25%, H 16%; stretches C–N"}, {"frequency_cm-1": 1410, "symmetry": "A1", "area_percent_of_strongest": 10, "kinetic_energy_and_motion": "C 58%, N 25%, H 16%; stretches C–N"}, {"frequency_cm-1": 1410, "symmetry": "E", "area_percent_of_strongest": 8, "kinetic_energy_and_motion": "C 59%, N 23%, H 18%; stretches C–N"}, {"frequency_cm-1": 1611, "symmetry": "E", "area_percent_of_strongest": "<1", "kinetic_energy_and_motion": "H 77%, N 19%; bends CH₂NS₂ groups"}, {"frequency_cm-1": 1615, "symmetry": "A1", "area_percent_of_strongest": "<1", "kinetic_energy_and_motion": "H 79%, N 18%; bends CH₂NS₂ groups"}, {"frequency_cm-1": 1618, "symmetry": "B1", "area_percent_of_strongest": "<1", "kinetic_energy_and_motion": "H 79%, N 17%; bends CH₂NS₂ groups"}, {"frequency_cm-1": 3320, "symmetry": "B1", "area_percent_of_strongest": "<1", "kinetic_energy_and_motion": "H 96%; stretches N–H symmetrically"}, {"frequency_cm-1": 3321, "symmetry": "A1", "area_percent_of_strongest": 49, "kinetic_energy_and_motion": "H 96%; stretches N–H symmetrically"}, {"frequency_cm-1": 3339, "symmetry": "E", "area_percent_of_strongest": "<1", "kinetic_energy_and_motion": "H 96%; stretches N–H symmetrically"}, {"frequency_cm-1": 3446, "symmetry": "E", "area_percent_of_strongest": 9, "kinetic_energy_and_motion": "H 90%; stretches N–H antisymmetrically"}, {"frequency_cm-1": 3447, "symmetry": "B2", "area_percent_of_strongest": 33, "kinetic_energy_and_motion": "H 90%; stretches N–H antisymmetrically"}], "optical_modes_by_where_symmetry_allows_them": {"Raman": "9A1 + 9B1", "Raman and infrared": "10B2 + 21E", "neither Raman nor infrared": "11A2"}, "mean_electronic_permittivity": 5.03}, "structure": {"cell": {"a": 8.057, "c": 12.046}, "sites": [["Ag", "8c", 0, 0, 0.151], ["C", "8d", 0.369, 0.25, 0.125], ["N", "8d", 0.5327, 0.25, 0.125], ["H", "16e", 0.0975, 0.6558, 0.589], ["S", "16e", 0.1006, 0.734, 0.9509]], "relaxed_in": "r²SCAN", "starting_structure": "a calculated one from the Materials Project"}, "ground_state": {"method": "r²SCAN", "program": "dft", "energy_above_hull_meV_per_atom": 76, "magnetic_order": "none"}, "notes_on_the_results": {"notes": ["Its lines under 50 cm⁻¹ aren't counted among the strongest, in the shares or in the efficiencies. They lie close to the laser's own line, and their areas go nearly as the inverse square of an unsure frequency. As calculated, and in percent of the strongest line above 50 cm⁻¹, those areas are 8 at 35 and 4 at 48 cm⁻¹.", "In the vibration at 612 cm⁻¹, with the largest move of an atom taken as 0.1 Å, the first-order changes of length include +0.02 Å for C–N (1.32 Å long), +0.10 Å for C–S (1.72 Å long) and −0.03 to 0.00 Å for Ag–S (2.60 to 2.72 Å long, and changing most at 2.60).", "With a least direct gap of only 2.25 eV in r²SCAN, the Raman strengths are rough, and in our test a gap of 1.2 eV gave ZnO the wrong strongest line. They grow fast as a gap narrows, so any error in the gap shows in them, and a laser of 2.33 eV that is near the real gap, or above it, gives other strengths, by resonance.", "Polar modes are given at their transverse frequencies, with only the Raman area that is scattered within about 15 cm⁻¹ of those. Their longitudinal and oblique waves scatter at other frequencies, up to 3457 cm⁻¹, and are left out of the lines, the total and the shares."]}, "run_times": {"this_property": ["r²SCAN DFPT Γ-point phonons, permittivity and Born charges with their ground state (28 atoms, 75 k-points, further k-points of its own for the field's response): 73 s on 16 vCPUs (AMD EPYC).", "r²SCAN DFPT Raman tensors and χ⁽²⁾ with their ground state (28 atoms, 3×3×3 k-mesh, further k-points of its own for the field's response): 78 s on 16 vCPUs (Intel Xeon).", "Together these used 40 vCPU-minutes."]}}